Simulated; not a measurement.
{"formula": "WS2", "space_group": "P6_3/mmc", "property": "band gap under pressure", "method": {"name": "r²SCAN+rVV10, from cells of slightly less and more volume with the shape and atoms relaxed, at 0 K", "program": "dft", "known_error": "In our tests of r²SCAN on nine mostly stiff crystals without moments, the gap's dE/d ln V was on average 1.0 eV from the measured one and its dE/dP 7 meV per GPa, though a soft crystal's error per GPa can be many times that."}, "notes": ["Its molecules, chains or layers are only weakly bound to one another, so the modulus, and any slope per GPa, is rough.", "The slopes leave out spin–orbit coupling, which can change them.", "The remaining notes are on the crystal's structure and ground state.", "A crystal with this formula and space group has been made, but this one began from another, predicted structure, and needn't have the same arrangement of atoms.", "The gap in r²SCAN+rVV10 is typically 20 to 30% too narrow, by our tests."], "caution": "Some of these results are doubtful; see the notes after them.", "values": {"gap_slope_with_pressure_meV_per_GPa": -111, "gap_slope_with_log_volume_eV": 3.94, "least_direct_gap_slope_with_log_volume_eV": -0.53, "hydrostatic_bulk_modulus_GPa": 35.5}, "measured": ["Measured: bulk modulus 61 GPa."], "structure": {"cell": {"a": 3.173, "c": 12.623}, "sites": [["W", "2b", 0, 0, 0.25], ["S", "4f", "1/3", "2/3", 0.1263]], "relaxed_in": "r²SCAN+rVV10", "starting_structure": "a calculated one from the Open Quantum Materials Database"}, "ground_state": {"method": "r²SCAN+rVV10", "program": "dft", "energy_above_hull_meV_per_atom": 6, "band_gap_eV": 1.22, "band_gap_with_spin_orbit_eV": 1.16, "magnetic_order": "none"}, "notes_on_the_results": {"notes": ["With 2% less and more volume (steps of 0.02 in ln V), and the shape and atoms relaxed, the pressure changes by +0.80 and −0.61 GPa, which is a bulk modulus of 35.5 GPa. Each 1% of volume changes a by 0.07% and c by 0.86%.", "The r²SCAN+rVV10 gap changes by −81 meV when squeezed and by +77 meV when stretched, so dE/d ln V is 3.94 eV and dE/dP is −110.9 meV per GPa.", "The least direct gap changes by +9 meV when squeezed and by −12 meV when stretched, so its dE/d ln V is −0.53 eV and its dE/dP is 15.0 meV per GPa.", "A slope of under 1 eV in the volume is within the method's error, so even its sign is unsure.", "The remaining notes are on the crystal's structure and ground state.", "The crystal lies 6 meV per atom above another structure of this formula, a measured one (COD 9012191) in space group P6_3/mmc too but with its atoms arranged differently."]}, "run_times": {"this_property": ["r²SCAN+rVV10 relaxation in a fixed cell, 5 runs (6 atoms, 432 k-points): from 6 s (1 step) to 11 s (3 steps) on 4 vCPUs, summing to 41 s.", "r²SCAN+rVV10 single point with band energies, 3 runs (6 atoms, 98 k-points, bands at 47 k-points): 6 s each on 4 vCPUs, summing to 18 s.", "Together these used 3.9 vCPU-minutes."]}}